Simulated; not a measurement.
{"material": "amorphous Hf₀.₉Be₀.₁O₁.₉ on 4H-SiC", "family": "amorphous insulators on GaN and silicon carbide", "design": {"channel": "4H-SiC", "host": "Hf", "guest": "Be", "share": 0.1, "nitrogen": 0}, "what": "one cell of amorphous Hf₀.₉Be₀.₁O₁.₉", "formula": "Be4Hf32O68", "method": "Quenched from the melt with the learned potential PET-MAD, which also gave the vibrations, and relaxed with its cell in r²SCAN (our DFT code). The gap with vibrations is from one snapshot, so its difference from the gap at rest is noisy. A gap is at Γ. It passes over one filled level for every 20 anions, and up to as many empty ones that are spread over fewer than ten atoms. The optical permittivity is from r²SCAN in VASP.", "check_against_measurements": {"summary": "Barriers for holes were compared with 18 photoemission values from three groups, mostly of simple oxides on GaN. A change of insulator within one group's values was 0.63 eV off, against 1.03 eV for predicting no change, but among the metal oxides alone it was hardly better than predicting no change. Barriers for electrons failed the same check (1.6 eV off, no better than no change), and oxynitrides, the interface's own dipole and the other properties are unchecked.", "properties": {"barrier for holes": {"bar": "missed, with an error in a change of 0.63 eV, where 0.5 was allowed and predicting no change gives 1.03", "least_change_taken_as_resolved": "0.65 eV"}}, "failed": {"barrier for electrons": "an error in a change of 1.63 eV, against a bar of 0.50 and 1.60 for predicting no change"}}, "known_limit": "Against 12 measured cases on GaN and SiC, ten of this method's conduction edges were within about 0.8 eV, as often high as low. MgO's was about 3 eV too low, and that of an oxide of Al and Ti 1.5 eV too high. So a change in the barrier for electrons between insulators was no better than predicting none.", "caveats": ["By our own rule, a cell is partly crystallised if its cations' strongest Bragg peak is over half a perfect crystal's. Glassy ones have 0.15 to 0.4 of it, and some lie between.", "The hybrid's gaps of these glasses can miss those of real films by about 2 eV either way. Silica's is 9.9 eV against a measured 8.9 (Afanas'ev and Stesmans, 2000), and MgO's barriers on GaN are 2.3 eV for holes and 0.1 for electrons, against a measured 1.2 and 2.8 (Supardan and colleagues, 2019)."], "quench_ps": 14.1, "partly_crystallised": false, "density_g_cm3": 8.904, "optical_permittivity_zz": 4.236, "gap_ev": {"r2scan": 4.465, "hse06": 5.595, "dielectric_dependent_pbe0": 6.226, "dielectric_dependent_pbe0_with_vibrations": 6.002}, "cations": {"Be": {"anions_around": 4.0, "median_bond_angstrom": 1.632}, "Hf": {"anions_around": 6.469, "median_bond_angstrom": 2.109}}, "largest_force_left_ev_angstrom": 0.051, "structure_from_learned_potential": {"lattice_angstrom": [[10.858, 0.0, 0.0], [0.0, 10.858, 0.0], [0.0, 0.0, 10.858]], "sites_fractional": [["O", 0.2866, 0.2684, 0.7519], ["Hf", 0.4369, 0.9194, 0.7575], ["Hf", 0.123, 0.0406, 0.3176], ["O", 0.3251, 0.8677, 0.9061], ["Hf", 0.3615, 0.4289, 0.6377], ["O", 0.5789, 0.2498, 0.6646], ["O", 0.3701, 0.2649, 0.5325], ["Hf", 0.8219, 0.1981, 0.4569], ["O", 0.4544, 0.1652, 0.3309], ["O", 0.6907, 0.6081, 0.6421], ["Hf", 0.315, 0.2913, 0.3443], ["O", 0.2234, 0.5115, 0.7224], ["O", 0.1382, 0.6158, 0.9844], ["O", 0.2889, 0.7823, 0.4142], ["Hf", 0.343, 0.2289, 0.9316], ["Hf", 0.5457, 0.5489, 0.2236], ["O", 0.3523, 0.5746, 0.5163], ["O", 0.6385, 0.0697, 0.0047], ["Hf", 0.8481, 0.4716, 0.2543], ["O", 0.7556, 0.2935, 0.8313], ["O", 0.4432, 0.4478, 0.1009], ["Hf", 0.857, 0.9817, 0.2211], ["O", 0.3806, 0.6002, 0.9378], ["O", 0.0522, 0.2755, 0.6245], ["O", 0.7283, 0.4413, 0.1001], ["O", 0.0057, 0.0924, 0.1722], ["O", 0.8296, 0.874, 0.0722], ["O", 0.3769, 0.6798, 0.1722], ["O", 0.4035, 0.7783, 0.6384], ["O", 0.1905, 0.1678, 0.4381], ["Hf", 0.7232, 0.921, 0.9377], ["Hf", 0.1552, 0.9412, 0.8693], ["Hf", 0.931, 0.2173, 0.7601], ["O", 0.2741, 0.9654, 0.2249], ["O", 0.5173, 0.3021, 0.9207], ["O", 0.0752, 0.0858, 0.7693], ["O", 0.5696, 0.0192, 0.6712], ["Hf", 0.8155, 0.65, 0.7722], ["O", 0.7701, 0.856, 0.332], ["Hf", 0.5357, 0.4919, 0.9449], ["O", 0.6987, 0.0472, 0.4805], ["O", 0.2446, 0.4455, 0.2599], ["O", 0.6429, 0.8224, 0.5398], ["O", 0.8875, 0.0924, 0.6089], ["O", 0.2034, 0.0992, 0.991], ["Hf", 0.5355, 0.147, 0.5037], ["Be", 0.5871, 0.4042, 0.4116], ["O", 0.8946, 0.8626, 0.5429], ["Hf", 0.6094, 0.1618, 0.8311], ["Hf", 0.4044, 0.8347, 0.2864], ["Hf", 0.2058, 0.8181, 0.5826], ["O", 0.1121, 0.9633, 0.5092], ["Hf", 0.9192, 0.7471, 0.3912], ["Hf", 0.9823, 0.4418, 0.5378], ["O", 0.9164, 0.3357, 0.376], ["Hf", 0.1964, 0.1593, 0.6286], ["O", 0.9424, 0.2213, 0.9511], ["O", 0.0112, 0.8588, 0.2675], ["Hf", 0.2142, 0.5951, 0.3848], ["Hf", 0.6655, 0.4171, 0.6832], ["O", 0.0887, 0.6995, 0.4821], ["O", 0.5667, 0.834, 0.8756], ["O", 0.524, 0.6882, 0.3572], ["O", 0.1284, 0.7778, 0.7507], ["Hf", 0.5316, 0.6667, 0.542], ["Hf", 0.2642, 0.5275, 0.0923], ["O", 0.987, 0.4105, 0.8234], ["O", 0.409, 0.1457, 0.0933], ["Be", 0.2821, 0.0839, 0.1282], ["O", 0.5511, 0.4649, 0.5408], ["O", 0.8848, 0.6486, 0.2121], ["Hf", 0.4478, 0.7599, 0.0065], ["Hf", 0.013, 0.7181, 0.0928], ["O", 0.7242, 0.1072, 0.2391], ["Be", 0.6576, 0.9022, 0.4141], ["Hf", 0.0739, 0.2404, 0.0779], ["Hf", 0.8527, 0.4092, 0.961], ["O", 0.5042, 0.894, 0.1283], ["O", 0.897, 0.5633, 0.4247], ["O", 0.1527, 0.4442, 0.4756], ["O", 0.6819, 0.4891, 0.3329], ["Hf", 0.0886, 0.5775, 0.8105], ["O", 0.4657, 0.4137, 0.3315], ["O", 0.1404, 0.6444, 0.2119], ["Hf", 0.5494, 0.0694, 0.1867], ["O", 0.5897, 0.6417, 0.0544], ["O", 0.2753, 0.9833, 0.6796], ["O", 0.7126, 0.5119, 0.8533], ["O", 0.4917, 0.4771, 0.7595], ["Be", 0.9674, 0.9885, 0.5197], ["O", 0.8268, 0.3369, 0.6053], ["O", 0.209, 0.1898, 0.2146], ["O", 0.9382, 0.0609, 0.3893], ["O", 0.9117, 0.6184, 0.936], ["O", 0.4351, 0.0883, 0.8471], ["O", 0.9539, 0.5882, 0.6706], ["O", 0.7969, 0.8277, 0.7848], ["Hf", 0.7539, 0.9474, 0.6378], ["O", 0.9694, 0.3954, 0.1177], ["O", 0.2182, 0.3547, 0.0112], ["O", 0.6499, 0.2715, 0.4351], ["O", 0.0613, 0.8667, 0.9965], ["O", 0.7693, 0.0521, 0.8069], ["O", 0.5296, 0.9523, 0.3572]]}, "structure_after_r2scan": {"lattice_angstrom": [[10.95, 0.101, -0.076], [0.101, 10.577, -0.149], [-0.076, -0.149, 11.01]], "sites_fractional": [["O", 0.2901, 0.2646, 0.7451], ["Hf", 0.4411, 0.9136, 0.7658], ["Hf", 0.1197, 0.0393, 0.312], ["O", 0.3268, 0.8694, 0.9111], ["Hf", 0.3667, 0.4259, 0.6365], ["O", 0.5762, 0.2414, 0.6611], ["O", 0.372, 0.2608, 0.5263], ["Hf", 0.8168, 0.1992, 0.4608], ["O", 0.4514, 0.1654, 0.3183], ["O", 0.6929, 0.6009, 0.6448], ["Hf", 0.309, 0.2938, 0.3429], ["O", 0.2227, 0.507, 0.7166], ["O", 0.1362, 0.6173, 0.9807], ["O", 0.2838, 0.7906, 0.4139], ["Hf", 0.3412, 0.2329, 0.9251], ["Hf", 0.539, 0.5495, 0.2254], ["O", 0.3458, 0.5737, 0.5163], ["O", 0.6398, 0.0715, 0.0019], ["Hf", 0.8435, 0.4693, 0.2537], ["O", 0.7557, 0.2907, 0.8242], ["O", 0.4428, 0.4467, 0.0966], ["Hf", 0.8529, 0.984, 0.2265], ["O", 0.3804, 0.607, 0.942], ["O", 0.0539, 0.2767, 0.6194], ["O", 0.7283, 0.434, 0.0977], ["O", 1.0, 0.0979, 0.1758], ["O", 0.8324, 0.8738, 0.075], ["O", 0.3774, 0.6864, 0.1774], ["O", 0.4105, 0.7746, 0.6384], ["O", 0.1932, 0.1638, 0.4329], ["Hf", 0.7305, 0.917, 0.9364], ["Hf", 0.156, 0.9411, 0.8704], ["Hf", 0.9368, 0.2218, 0.7584], ["O", 0.2712, 0.9647, 0.2188], ["O", 0.5153, 0.3032, 0.9157], ["O", 0.0793, 0.0874, 0.7673], ["O", 0.5822, 0.0022, 0.6919], ["Hf", 0.8199, 0.6381, 0.7713], ["O", 0.767, 0.8588, 0.3341], ["Hf", 0.5364, 0.4949, 0.945], ["O", 0.7001, 0.0449, 0.4907], ["O", 0.2474, 0.4475, 0.2512], ["O", 0.6557, 0.8132, 0.5422], ["O", 0.8879, 0.0946, 0.6117], ["O", 0.2015, 0.1001, 0.9896], ["Hf", 0.5302, 0.1395, 0.4888], ["Be", 0.5832, 0.4039, 0.4088], ["O", 0.9014, 0.8625, 0.5427], ["Hf", 0.6117, 0.158, 0.8255], ["Hf", 0.4043, 0.8447, 0.2982], ["Hf", 0.2095, 0.8157, 0.5845], ["O", 0.1138, 0.9697, 0.5198], ["Hf", 0.9197, 0.7473, 0.3894], ["Hf", 0.9859, 0.442, 0.5302], ["O", 0.9106, 0.3315, 0.3741], ["Hf", 0.1957, 0.1519, 0.6217], ["O", 0.9441, 0.224, 0.9485], ["O", 0.01, 0.8606, 0.2668], ["Hf", 0.2162, 0.5964, 0.3789], ["Hf", 0.6638, 0.4109, 0.6834], ["O", 0.0892, 0.6981, 0.4778], ["O", 0.568, 0.8321, 0.8918], ["O", 0.5196, 0.6918, 0.3619], ["O", 0.1338, 0.7742, 0.7492], ["Hf", 0.5361, 0.6651, 0.5426], ["Hf", 0.2636, 0.5326, 0.0891], ["O", 0.9818, 0.413, 0.8212], ["O", 0.4028, 0.1503, 0.0852], ["Be", 0.2796, 0.0863, 0.1252], ["O", 0.5481, 0.4624, 0.5404], ["O", 0.8876, 0.6468, 0.212], ["Hf", 0.4477, 0.7678, 0.0184], ["Hf", 0.0092, 0.7207, 0.0912], ["O", 0.72, 0.1122, 0.2443], ["Be", 0.6579, 0.9016, 0.4258], ["Hf", 0.0731, 0.241, 0.0773], ["Hf", 0.8526, 0.4106, 0.9628], ["O", 0.509, 0.9036, 0.1483], ["O", 0.8919, 0.5644, 0.4231], ["O", 0.1506, 0.4386, 0.457], ["O", 0.6775, 0.4877, 0.3309], ["Hf", 0.0941, 0.5794, 0.8066], ["O", 0.4617, 0.4156, 0.3306], ["O", 0.1421, 0.6492, 0.2061], ["Hf", 0.551, 0.0854, 0.1694], ["O", 0.5876, 0.6435, 0.063], ["O", 0.2803, 0.9784, 0.6829], ["O", 0.7106, 0.5117, 0.8558], ["O", 0.4921, 0.4814, 0.7591], ["Be", 0.9692, 0.9916, 0.5223], ["O", 0.8272, 0.3431, 0.6021], ["O", 0.2064, 0.1916, 0.2121], ["O", 0.9376, 0.0608, 0.3927], ["O", 0.9083, 0.6198, 0.9396], ["O", 0.4364, 0.0874, 0.8471], ["O", 0.9609, 0.588, 0.667], ["O", 0.7954, 0.8182, 0.7849], ["Hf", 0.7624, 0.9441, 0.6426], ["O", 0.9685, 0.3986, 0.1193], ["O", 0.2129, 0.3576, 0.0073], ["O", 0.6441, 0.2684, 0.4322], ["O", 0.058, 0.8678, 0.9898], ["O", 0.7786, 0.0486, 0.8136], ["O", 0.5173, 0.9541, 0.3984]]}, "run_times": ["r²SCAN and HSE06 on the channel's crystal in our DFT code (8 atoms): 8 s on 16 vCPUs (Intel Xeon).", "melt, quench and vibrations of the glass with PET-MAD, 6 runs (104 atoms): 2,281 to 2,843 s each on 4 vCPUs (AMD EPYC).", "r²SCAN relaxation of the glass in our DFT code, 6 runs (104 atoms): 133 to 531 s each on 16 vCPUs (AMD EPYC).", "levels of the glass in our DFT code, once with HSE06 and twice with dielectric-dependent PBE0, 6 runs (104 atoms): 481 to 760 s each on 16 vCPUs (AMD EPYC).", "melt and quench of the insulator on the channel with PET-MAD, 10 runs (273 atoms): 1,075 to 2,692 s each on 16 vCPUs (AMD EPYC).", "r²SCAN relaxation of the stack in our DFT code, 10 runs (369 atoms): 225 to 650 s each on 16 vCPUs (AMD EPYC, Intel Xeon)."]}